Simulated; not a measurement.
{"formula": "BaPd2S4", "space_group": "P2_1/m", "property": "quasiparticle band gap", "method": {"name": "G₀W₀ from r²SCAN, without phonons or spin–orbit coupling, but for the values that name the coupling", "program": "dft", "known_error": "In our tests on nine compounds of Fe, Co, Ni, Ru or Pt without moments, whose gaps are under 3 eV, G₀W₀ from r²SCAN missed the measured gap by 0.25 eV on average, and was usually too wide."}, "notes": ["For the gap with spin–orbit coupling, each band edge is moved as the coupling moves it in r²SCAN.", "The DFT code gives the quasiparticle levels, and our own scripts extrapolate them in plane waves and k-points and interpolate them onto a denser mesh of k-points.", "Coordinates of k are in the reciprocal axes of the conventional cell."], "caution": "Some of these results are doubtful; see the notes after them.", "structure": {"cell": {"a": 6.753, "b": 6.82, "c": 7.269, "beta": 110.05}, "sites": [["Ba", "2e", 0.285, 0.25, 0.4945], ["Pd", "2a", 0, 0, 0], ["Pd", "2e", 0.517, 0.25, 0.0109], ["S", "2e", 0.0263, 0.25, 0.7876], ["S", "2e", 0.7964, 0.25, 0.5094], ["S", "4f", 0.3675, 0.0046, 0.1443]], "relaxed_in": "r²SCAN", "starting_structure": "a calculated one from the Materials Project"}, "values": {"band_gap_eV": 1.74, "gap_type": "indirect", "valence_top_at": "zone-boundary point k = (0.5, 0, 0)", "conduction_bottom_at": "zone-boundary point k = (0.5, 0, −0.5)", "least_direct_gap_eV": 1.88, "least_direct_gap_at": "zone-boundary point k = (0.5, 0, −0.5)", "numerical_error_eV": 0.06, "quasiparticle_weight_at_valence_top": 0.73, "quasiparticle_weight_at_conduction_bottom": 0.74, "gap_between_the_same_states_in_r²SCAN_eV": 1.07, "gap_between_the_same_states_with_bare_exchange_eV": 7.6, "band_gap_with_spin_orbit_eV": 1.74, "least_direct_gap_with_spin_orbit_eV": 1.82}, "ground_state": {"method": "r²SCAN", "program": "dft", "energy_above_hull_meV_per_atom": 0, "band_gap_eV": 1.07, "magnetic_order": "none"}, "notes_on_the_results": {"notes": ["In r²SCAN the valence-band top is at a point near k = (0.29, 0.22, 0.14), where G₀W₀'s band is too near its own top to tell which is higher.", "On 20 k-points, with the screening and the empty bands cut off at 100 eV, G₀W₀'s gap is an unconverged 1.71 eV. Extrapolating the mesh, from 8 and 20 points, changes that by +0.01 eV. Extrapolating the basis, by runs with harder PAW files and cutoffs of up to 260 eV on a coarser mesh, and by a remainder that is fitted to higher cutoffs in small cells, changes it by +0.03 eV. The numerical error is about ±0.06 eV, mostly from the basis.", "Spin–orbit coupling changes r²SCAN's gap by under 0.02 eV."]}, "run_times": {"this_property": ["G₀W₀@r²SCAN quasiparticle energies with their ground state, 4 runs (14 atoms): from 15 s (2 k-points, 784 bands, 100 eV screening cutoff) to 57 s (2×2×2 k-mesh, 784 bands, 100 eV screening cutoff) on 4 vCPUs (AMD EPYC), summing to 2.5 min.", "G₀W₀@r²SCAN quasiparticle energies with their ground state, 2 runs (14 atoms): 25 s (20 k-points, 784 bands, 100 eV screening cutoff) and 42 s (2 k-points, 3,064 bands, 260 eV screening cutoff) on 16 vCPUs (AMD EPYC).", "r²SCAN single point with band energies, 2 runs (14 atoms, 36 k-points): 13 s (bands at 3 k-points) and 16 s (bands at 7 k-points) on 4 vCPUs (AMD EPYC).", "r²SCAN+SOC single point with band energies (14 atoms, 36 k-points, with a search for the band edges over many further k-points): 20 s on 16 vCPUs (AMD EPYC).", "Together these used 35 vCPU-minutes."]}}